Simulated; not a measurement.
{"formula": "YVFe4", "space_group": "F-43m", "property": "plasma frequency and Fermi velocity", "method": {"name": "r²SCAN", "program": "The DFT code and BoltzTraP2 26.3.1", "known_error": "In our tests on 28 metals, its plasma frequencies missed the measured ones by 13% in the median and were mostly too high, most of all in the magnets Fe and FeSn, at 1.7 and 2.6 times the measured."}, "notes": ["BoltzTraP2 interpolated the bands from 195 irreducible k-points. The sums over the Fermi surface are at 300 K, without spin–orbit coupling. The plasma frequency is Drude's, unscreened. All electrons are taken to have one mean free path λ, which isn't calculated. Correlations that make electrons heavier are left out.", "These are the figures of the magnetic order that is given, and can change much with that order.", "The remaining notes are on the crystal's structure and ground state.", "r²SCAN puts the magnetic metals Cr, Fe and Co too low in energy beside many of their compounds, so one that has been made can seem unstable, most of all where that element is among its competing phases.", "r²SCAN can give a metal moments that are too large, or that the real one lacks, and can choose the wrong order."], "structure": {"cell": {"a": 7.087}, "sites": [["Y", "4a", 0, 0, 0], ["V", "4c", 0.25, 0.25, 0.25], ["Fe", "16e", 0.6242, 0.6242, 0.6242]], "relaxed_in": "r²SCAN", "starting_structure": "a calculated one from the Alexandria database"}, "values": {"plasma_frequency_eV": 3.51, "rms_fermi_velocity_1e5_m_per_s": 3.13, "resistivity_times_mean_free_path_1e-16_ohm_m2": 14.5, "spin_polarisation_of_current_percent": 29}, "ground_state": {"method": "r²SCAN", "program": "dft", "energy_above_hull_meV_per_atom": 115, "magnetic_order": "ferrimagnetic"}, "notes_on_the_results": {"notes": ["The mean plasma frequency is 2.82 eV for the majority spin and 2.09 eV for the minority spin, which add in squares. In these sums the two spins have 0.16 and 0.56 states per eV and atom, with root-mean-square velocities of 5.37 and 2.11 × 10⁵ m/s. With one relaxation time, the current's spin polarisation is 29%, in favour of the majority spin."]}, "run_times": {"this_property": ["r²SCAN single point with band energies, 2 runs (6 atoms, 1,024 k-points, spin-polarised): 13 s (bands at 35 k-points) and 18 s (bands at 84 k-points) on 4 vCPUs (AMD EPYC).", "r²SCAN single point with band energies, 3 runs (6 atoms, 1,024 k-points, spin-polarised): from 7 s (bands at 195 k-points) to 27 s (bands at 320 k-points) on 16 vCPUs, summing to 58 s.", "BoltzTraP2, band interpolation and Boltzmann transport, 3 runs (6 atoms): from 11 s (11 bands, 35 irreducible k-points) to 11 s (12 bands, 195 irreducible k-points) on 4 vCPUs (Intel Xeon), summing to 33 s.", "Together these used 20 vCPU-minutes."]}}